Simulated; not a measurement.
{"reaction": "[Ti(H₂O)₆]³⁺ + C₃H₂O₄²⁻ ⇌ [Ti(C₃H₂O₄)(H₂O)₄]⁺ + 2 H₂O", "what": "Binding of C₃H₂O₄²⁻, to give Ti(III) with 1 × malonate, at a net charge of +1", "ligand": {"name": "malonate", "as_a_neutral_molecule": "C₃H₄O₄", "SMILES_without_its_movable_protons,_and_with_its_donors_numbered": "[O-:1]C(=[O:2])CC([O-:3])=[O:4]"}, "about": "An equilibrium in water at 25 °C and infinite dilution, of the sort that decides what wet etches, cleans and polishes dissolve and keep in solution. A complex here has one central atom, and is given in its lowest form found, with whatever number of bound waters that has. Ions and ligands are crossed to fill series, so many of these species would really precipitate, polymerise or react further, or form too slowly to be seen, and none of that is considered.", "series": ["Binding of C₃H₂O₄²⁻, to give M(III) with 1 × malonate, at a net charge of +1", "Binding of L, with a charge of −2, to give Ti(III) with 1 × L, at a net charge of +1", "Binding of C₃H₂O₄²⁻, to give Ti(III) with n × malonate, at a net charge of +3 − 2n"], "method": {"solvent": "There are two models of the water, both inside a continuum. The fuller one gives each solute 12 explicit outer waters, beyond any that are bound to its centre. The other has no outer waters. The continuum has no hydrogen bonds, and hydrates small or highly charged ions too weakly, so without outer waters a reaction that neutralises charge is often too favourable by many powers of ten.", "structures": "The learned potential OrbMol-v2, with a cheap continuum and corrections from DFT, searched the number of bound waters, the donors, the protons' places, the shape and the conformation. The lowest forms were then relaxed in B3LYP-D4 by PySCF, in C-PCM water with SMD's radii, with def2-SVP on H to F, def2-TZVP on heavier atoms (less the main groups' f functions), and diffuse functions on N, chalcogens and halogens. They were ranked by their free energy in ωB97M-V, the main method, less 8 kJ/mol for each bound water, which is our estimate of its gain from outer waters. The lowest was given outer waters, as were any close second and any likely form with one or two more bound waters, which may last only among outer ones. The lowest of those was then taken, by that method and the potential's vibrations, or by DFT's own where those were in doubt. It's used in every method. The model with no outer waters uses the form from which that cluster was begun, which needn't be its own lowest. Except under its clusters, a species is described below as it is with no outer waters.", "outer_waters": "The learned potential searched about 250 arrangements of the outer waters on that form, and B3LYP-D4 relaxed the whole of the likeliest cluster in which the solute keeps its protons and ligands. Its vibrations are from one-sided differences of DFT's forces, less the potential's estimate of their anharmonic error. A solute X has the chemical potential of X(H₂O)₁₂, less that of (H₂O)₁₂ at a twelfth of the liquid's concentration. One minimum so stands for the liquid's many arrangements. Bound waters may come off as it relaxes, which leaves more than 12 outer ones, and those further ones are subtracted at water's own chemical potential. The solute's conformation isn't searched again among the waters, so it may keep an inner hydrogen bond that they would really open. A free ligand, or an ion with only water's ligands, usually has the mean of two or three independent searches. Any CCSD(T) value with outer waters is ωB97M-V's, plus what CCSD(T) changes in the reaction without them, in which each proton is for this counted as H₃O⁺ less H₂O. There is none if a species has another form among the waters.", "free_energies": "All methods share the terms for nuclear motion: a rigid rotor with B3LYP-D4's unscaled harmonic vibrations, from differences of its forces, with Grimme's free-rotor entropy for modes under about 100 cm⁻¹. Small imaginary wavenumbers, which waters' nearly free turns often give, count as real. The terms include the spin's multiplicity and the symmetry number, which for a complex and its clusters is that of its donors on the nearest ideal polyhedron, halved if it's chiral and its ligand isn't. A linear complex has the whole molecule's, if that is larger. Other forms, conformers and orbital degeneracy aren't counted. Solutes are at 1 mol/L, and water is the pure liquid.", "stand_ins": "So it searched again, with a closed-shell element standing in for the centre, for the outer waters of [Ti(H₂O)₆]³⁺, and for the outer waters of [Ti(C₃H₂O₄)(H₂O)₄]⁺. DFT relaxed both results with the real element, and the second was taken if it was clearly lower or a new form.", "energies": "Final energies are single points by PySCF, in the def2-TZVPD basis with density fitting, in SMD's continuum of water at 25 °C, with SMD18's radii for Br and I and at least 2 Å for each metal. Elements past Kr have def2's scalar-relativistic core potentials, and there is no other relativity, no spin–orbit coupling and no counterpoise correction. The second continuum is C-PCM, with 1.2 times the van der Waals radii (1.32 Å for H, and at least 2.4 Å for metals) and no surface tensions. The values in a vacuum are on the same structures. There most ions with two or more negative charges don't bind their last electrons, which only the basis holds in. Open shells are unrestricted. Several fillings of the centre's open shell were tried where its levels lie close.", "water": "With outer waters, a water molecule's chemical potential is the step from (H₂O)₁₂ to (H₂O)₁₃, by the means of about 16 searches of each. Without them, it's that of one molecule in the continuum, at 55.34 mol/L.", "properties": "Charges, spins and Wiberg's bond orders are of ωB97M-V's orbitals in SMD, in intrinsic atomic orbitals that are built on the free atoms' Hartree–Fock orbitals. The frontier levels are that calculation's too, where the lowest empty one is often a diffuse state, and the dipole is about the centre of mass.", "tests": "Of 464 species that were searched again with twice the starts, 13 came out over 14 kJ/mol lower with outer waters, which is 2.5 powers of ten in a constant, and 13 as much higher. The largest fall was 25 kJ/mol. Of 925 searches of outer waters on ions that had several, 1 ended over 25 kJ/mol above their middle one, or the lower of two. Such a stray is left out, but wouldn't be noticed in a complex with a ligand, which nearly always has only one. In 189 reactions with no outer waters, ωB97M-V/def2-QZVPPD was 2.9 kJ/mol from the main method on average (4.2% of their free energies' mean size). In 189 reactions with no outer waters, ωB97M-V by Psi4 was 0.9 kJ/mol from the main method on average (1.3% of their free energies' mean size).", "runs": "The runs below include those on rival forms, whose warnings needn't apply to the forms that are used."}, "results": [{"model": "with 12 outer waters", "equation": "[Ti(H₂O)₆]³⁺ + C₃H₂O₄²⁻ ⇌ [Ti(C₃H₂O₄)(H₂O)₄]⁺ + 2 H₂O", "known_error": "Against 553 binding constants that were measured, or follow from measured constants, ωB97M-V's values with 12 outer waters were 2.5 powers of ten off on average (50% of their mean size), with a mean error of +1.8. The other methods' average misses were: PBE0-D3(BJ) 3.3, r²SCAN-D4 2.9, CCSD(T) 2.5 (on 131). Between like-charged cases that differ only in the ion or the ligand, the 2741 changes were off by 67% of their measured mean size, and 92% of the 1754 of a power of ten or more had the right sign. Within one oxidation state, the 2708 changes were off by 67% of their measured mean size, and 92% of the 1736 of a power of ten or more had the right sign. The check of ωB97M-V, whose marks were 2 powers of ten, 50% and 85%, was missed. For the 172 with a ligand that we class, like this one, as binding by two donors, the mean error was +2.3, with a standard deviation of 1.8. For the 22 with this case's charges, the mean error was +1.6, with a standard deviation of 1.7. For the 6 with this ligand, the mean error was +1.2, with a standard deviation of 2.1. Too few have this ion to give an error for those.", "scatter": "Independent searches of one solute's outer waters scatter by about 6 kJ/mol, which here is a standard deviation of about 1.4 in the value.", "log₁₀ K of binding": {"ωB97M-V": 10.2, "PBE0-D3(BJ)": 11.1, "r²SCAN-D4": 10.7}, "agreement": "The 3 methods agree in sign, and span 0.9, or 9% of ωB97M-V's value. They share the structures and the model of the water, whose errors aren't in that spread."}, {"model": "with no outer waters", "equation": "[Ti(H₂O)₆]³⁺ + C₃H₂O₄²⁻ ⇌ [Ti(C₃H₂O₄)(H₂O)₄]⁺ + 2 H₂O", "known_error": "Against 553 binding constants that were measured, or follow from measured constants, ωB97M-V's values with no outer waters were 9.3 powers of ten off on average (185% of their mean size), with a mean error of +9.3. The other methods' average misses were: PBE0-D3(BJ) 10.0, r²SCAN-D4 10.1, LC-ωPBE-D3(BJ) 10.4, CCSD(T) 9.1 (on 188). Between like-charged cases that differ only in the ion or the ligand, the 2741 changes were off by 121% of their measured mean size, and 93% of the 1754 of a power of ten or more had the right sign. Within one oxidation state, the 2708 changes were off by 120% of their measured mean size, and 93% of the 1736 of a power of ten or more had the right sign. The check of ωB97M-V, whose marks were 2 powers of ten, 50% and 85%, was missed. For the 172 with a ligand that we class, like this one, as binding by two donors, the mean error was +9.8, with a standard deviation of 4.6. For the 22 with this case's charges, the mean error was +14.4, with a standard deviation of 6.3. For the 6 with this ligand, the mean error was +11.8, with a standard deviation of 3.9. Too few have this ion to give an error for those.", "log₁₀ K of binding": {"ωB97M-V": 24.7, "PBE0-D3(BJ)": 25.7, "r²SCAN-D4": 26.4, "LC-ωPBE-D3(BJ)": 25.0}, "agreement": "The 4 methods agree in sign, and span 1.7, or 7% of ωB97M-V's value. They share the structures and the model of the water, whose errors aren't in that spread.", "in_another_continuum": {"ωB97M-V in C-PCM": 37.4}}], "free_energy's_parts_kJ_per_mol": {"ωB97M-V energy in a vacuum": -2371.1, "ωB97M-V SMD solvation": 2236.1, "B3LYP-D4 nuclear motion, with spin and symmetry": -6.0, "total with no outer waters": -141.0, "ωB97M-V change to the model with outer waters": 82.6, "total with 12 outer waters": -58.4}, "species": [{"species": "[Ti(H₂O)₆]³⁺", "spin": "doublet", "spins_tried": ["doublet"], "ωB97M-V_⟨S²⟩": 0.751, "coordination_number": 6, "shape": "octahedral", "bonds_to_the_centre": [{"donor": "H₂O", "B3LYP-D4_lengths_Å": [2.049, 2.05, 2.05, 2.051, 2.058, 2.061], "ωB97M-V_bond_orders": [0.42, 0.42, 0.42, 0.42, 0.42, 0.42]}], "ωB97M-V_charges_e": {"Ti": 1.53, "H₂O, on average": 0.25}, "ωB97M-V_spin_on_the_centre": 0.99, "most_positive_proton": {"on": "O", "ωB97M-V_charge_e": 0.458, "B3LYP-D4_bond_length_Å": 0.973}, "ωB97M-V_levels_eV": {"highest filled": -10.042, "lowest empty": -0.329}, "ωB97M-V_dipole_D": 1.3, "ωB97M-V_SMD_solvation_energy_kJ_per_mol": -1933.4, "B3LYP-D4_zero_point_energy_kJ_per_mol": 383.9, "symmetry_number": 24, "searched": {"relaxations by the learned potential": 396, "constitutions ranked by DFT": 10, "forms that DFT began to relax": 12}, "other_forms": [{"form": "[Ti(H₂O)₇]³⁺", "spin": "doublet", "shape": "capped trigonal prismatic", "donors": {"H₂O": 7}, "free_energy_above_it_with_no_outer_waters_kJ_per_mol": {"ωB97M-V": 19.2, "PBE0-D3(BJ)": 24.2, "r²SCAN-D4": 16.5, "LC-ωPBE-D3(BJ)": 26.6}}], "forms_compared_with_outer_waters": {"about": "Each is from its own search, and as DFT left it. Their free energies are by ωB97M-V and the learned potential's vibrations, and are unsure by about 10 kJ/mol. ", "forms": [{"form": "[Ti(H₂O)₆]³⁺", "spin": "doublet", "shape": "octahedral", "donors": {"H₂O": 6}, "free_energy_kJ_per_mol": 0}, {"form": "[Ti(H₂O)₇]³⁺", "spin": "doublet", "shape": "capped trigonal prismatic", "donors": {"H₂O": 7}, "free_energy_kJ_per_mol": 13}]}, "its_clusters_with_outer_waters": [{"hydrogen_bonds_given_to_the_outer_waters": 11, "hydrogen_bonds_taken_from_them": 0, "ωB97M-V_charge_on_them_e": 0.97, "B3LYP-D4_bonds_to_the_centre_Å": {"H₂O": [2.027, 2.053, 2.065, 2.067, 2.072, 2.082]}, "ωB97M-V_chemical_potential_less_that_with_no_outer_waters_kJ_per_mol": -77.7}, {"hydrogen_bonds_given_to_the_outer_waters": 12, "hydrogen_bonds_taken_from_them": 2, "ωB97M-V_charge_on_them_e": 0.96, "B3LYP-D4_bonds_to_the_centre_Å": {"H₂O": [2.046, 2.059, 2.069, 2.07, 2.08, 2.103]}, "ωB97M-V_chemical_potential_less_that_with_no_outer_waters_kJ_per_mol": -73.4}]}, {"species": "C₃H₂O₄²⁻", "spin": "singlet", "ωB97M-V_most_negative_donor's_charge_e": -0.79, "ωB97M-V_levels_eV": {"highest filled": -9.178, "lowest empty": 1.145}, "ωB97M-V_dipole_D": 4.65, "ωB97M-V_SMD_solvation_energy_kJ_per_mol": -908.0, "B3LYP-D4_zero_point_energy_kJ_per_mol": 134.9, "symmetry_number": 1, "searched": {"relaxations by the learned potential": 176, "constitutions ranked by DFT": 1, "forms that DFT began to relax": 2}, "its_clusters_with_outer_waters": [{"hydrogen_bonds_given_to_the_outer_waters": 0, "hydrogen_bonds_taken_from_them": 9, "ωB97M-V_charge_on_them_e": -0.65, "ωB97M-V_chemical_potential_less_that_with_no_outer_waters_kJ_per_mol": -29.5}, {"hydrogen_bonds_given_to_the_outer_waters": 0, "hydrogen_bonds_taken_from_them": 9, "ωB97M-V_charge_on_them_e": -0.65, "ωB97M-V_chemical_potential_less_that_with_no_outer_waters_kJ_per_mol": -34.2}, {"hydrogen_bonds_given_to_the_outer_waters": 0, "hydrogen_bonds_taken_from_them": 9, "ωB97M-V_charge_on_them_e": -0.63, "ωB97M-V_chemical_potential_less_that_with_no_outer_waters_kJ_per_mol": -34.3}]}, {"species": "[Ti(C₃H₂O₄)(H₂O)₄]⁺", "spin": "doublet", "spins_tried": ["doublet"], "ωB97M-V_⟨S²⟩": 0.752, "coordination_number": 6, "shape": "octahedral", "opposite_each_other": ["H₂O and H₂O", "H₂O and carboxyl O of C₃H₂O₄", "H₂O and carboxyl O of C₃H₂O₄"], "bonds_to_the_centre": [{"donor": "carboxyl O of C₃H₂O₄", "B3LYP-D4_lengths_Å": [1.93, 1.995], "ωB97M-V_bond_orders": [0.65, 0.52]}, {"donor": "H₂O", "B3LYP-D4_lengths_Å": [2.085, 2.086, 2.109, 2.138], "ωB97M-V_bond_orders": [0.38, 0.38, 0.34, 0.32]}], "ωB97M-V_charges_e": {"Ti": 1.44, "C₃H₂O₄": -1.26, "H₂O, on average": 0.21}, "ωB97M-V_spin_on_the_centre": 0.97, "most_positive_proton": {"on": "O", "ωB97M-V_charge_e": 0.447, "B3LYP-D4_bond_length_Å": 0.972}, "ωB97M-V_levels_eV": {"highest filled": -8.815, "lowest empty": 0.403}, "ωB97M-V_dipole_D": 26.47, "ωB97M-V_SMD_solvation_energy_kJ_per_mol": -543.7, "B3LYP-D4_zero_point_energy_kJ_per_mol": 399.1, "symmetry_number": 2, "searched": {"relaxations by the learned potential": 220, "constitutions ranked by DFT": 32, "forms that DFT began to relax": 9}, "other_forms": [{"form": "[Ti(C₃H₃O₄)(OH)(H₂O)₄]⁺", "spin": "doublet", "shape": "octahedral", "donors": {"carboxyl O of C₃H₃O₄": 1, "H₂O": 4, "OH": 1}, "the_ligands'_movable_protons_are_on": {"carboxyl O": 1}, "free_energy_above_it_with_no_outer_waters_kJ_per_mol": {"ωB97M-V": 14.1, "PBE0-D3(BJ)": 14.9, "r²SCAN-D4": 9.9, "LC-ωPBE-D3(BJ)": 19.2}}, {"form": "[Ti(C₃H₃O₄)(OH)(H₂O)₃]⁺", "spin": "doublet", "shape": "octahedral", "donors": {"carboxyl O of C₃H₃O₄": 2, "OH": 1, "H₂O": 3}, "the_ligands'_movable_protons_are_on": {"carboxyl O": 1}, "free_energy_above_it_with_no_outer_waters_kJ_per_mol": {"ωB97M-V": 12.4, "PBE0-D3(BJ)": 14.1, "r²SCAN-D4": 11.5, "LC-ωPBE-D3(BJ)": 14.1}}], "B3LYP-D4_harmonic_wavenumbers_cm⁻¹": "38 39 74 85 86 100 119 126 148 155 173 174 180 188 198 223 225 257 276 291 305 346 368 386 395 404 424 461 539 544 582 598 606 645 720 793 961 963 982 1173 1284 1301 1372 1394 1568 1577 1579 1584 1631 1676 3041 3159 3736 3736 3739 3741 3814 3816 3817 3820", "B3LYP-D4_atoms_Å": "Ti 0.000 0.000 0.000; O -0.922 -0.857 1.463; C -0.700 -1.881 2.244; O -1.568 -2.337 2.983; C 0.705 -2.458 2.238; C 1.423 -2.538 0.895; O 2.208 -3.467 0.676; O 1.203 -1.591 0.043; H 1.313 -1.780 2.866; H 0.704 -3.441 2.721; O 1.265 1.139 1.205; O -1.180 -0.799 -1.523; O 1.147 0.822 -1.606; O -1.310 1.653 -0.017; H -0.824 -1.347 -2.241; H -1.982 1.807 -0.701; H 2.055 1.132 -1.454; H 2.233 1.059 1.176; H -1.109 2.511 0.390; H -1.988 -0.372 -1.854; H 1.134 0.406 -2.484; H 1.056 2.039 1.506", "forms_compared_with_outer_waters": {"about": "Each is from its own search, and as DFT left it. Their free energies are by ωB97M-V and the learned potential's vibrations, and are unsure by about 10 kJ/mol. ", "forms": [{"form": "[Ti(C₃H₂O₄)(H₂O)₄]⁺", "spin": "doublet", "shape": "octahedral", "donors": {"carboxyl O of C₃H₂O₄": 2, "H₂O": 4}, "free_energy_kJ_per_mol": 0}, {"form": "[Ti(C₃H₃O₄)(OH)(H₂O)₄]⁺", "spin": "doublet", "shape": "octahedral", "donors": {"carboxyl O of C₃H₃O₄": 1, "H₂O": 4, "OH": 1}, "the_ligands'_movable_protons_are_on": {"carboxyl O": 1}, "free_energy_kJ_per_mol": 11}]}, "its_clusters_with_outer_waters": [{"hydrogen_bonds_given_to_the_outer_waters": 8, "hydrogen_bonds_taken_from_them": 3, "ωB97M-V_charge_on_them_e": 0.47, "B3LYP-D4_bonds_to_the_centre_Å": {"carboxyl O of C₃H₂O₄": [1.981, 2.037], "H₂O": [2.053, 2.067, 2.096, 2.101]}, "ωB97M-V_chemical_potential_less_that_with_no_outer_waters_kJ_per_mol": -43.7}], "the_first_cluster's_B3LYP-D4_atoms_Å": "Ti 0.000 0.000 0.000; O -0.956 -1.009 1.411; C -0.800 -2.118 2.076; O -1.654 -2.541 2.853; C 0.507 -2.884 1.906; C 1.277 -2.666 0.617; O 1.766 -3.624 0.000; O 1.419 -1.444 0.223; H 1.163 -2.537 2.725; H 0.319 -3.952 2.068; O 0.849 1.364 1.301; O -0.827 -1.147 -1.548; O 1.082 0.917 -1.484; O -1.584 1.342 -0.327; H -0.221 -1.756 -2.038; H -1.886 1.377 -1.271; H 1.774 1.621 -1.359; H 1.836 1.497 1.339; H -1.475 2.249 0.044; H -1.364 -0.617 -2.194; H 1.323 0.418 -2.316; H 0.388 2.238 1.377; O -2.100 0.779 -2.903; H -1.442 1.007 -3.605; H -2.983 0.721 -3.339; O -2.474 2.720 3.343; H -2.777 1.858 2.960; H -1.973 2.482 4.138; O 4.283 0.555 -2.676; H 5.133 0.714 -3.114; H 3.995 1.423 -2.312; O -3.302 0.445 2.033; H -3.415 0.858 1.162; H -2.509 -0.121 1.900; O -0.139 1.186 -4.780; H 0.613 0.646 -4.448; H 0.203 2.092 -4.819; O 1.070 -2.805 -2.617; H 0.841 -3.570 -3.165; H 1.455 -3.170 -1.787; O 3.111 2.644 -1.271; H 3.007 3.598 -1.403; H 3.369 2.511 -0.328; O 3.510 1.600 1.197; H 4.081 1.776 1.960; H 3.819 0.742 0.791; O 1.884 -0.386 -3.651; H 1.730 -1.313 -3.360; H 2.827 -0.172 -3.467; O -4.612 0.572 -4.016; H -4.632 0.039 -4.827; H -4.997 1.424 -4.276; O 4.068 -0.661 -0.146; H 4.208 -0.326 -1.059; H 3.146 -0.998 -0.136; O -0.887 3.413 1.273; H -1.458 3.279 2.077; H -0.751 4.367 1.177"}], "run_times": ["a search by a learned potential (OrbMol-v2, with a cheap continuum), with single points by B3LYP-D4 in C-PCM water in PySCF, 4 runs (3 to 22 atoms): 18 to 247 s each on 8 vCPUs (AMD EPYC).", "relaxation of the likeliest forms by B3LYP-D4 in C-PCM water, in PySCF, 2 runs (22 atoms): 957 to 1,148 s each on 8 vCPUs (AMD EPYC, Intel Xeon).", "a search by a learned potential (OrbMol-v2, with a cheap continuum), with single points and forces by B3LYP-D4 in C-PCM water in PySCF (22 atoms): 231 s on 8 vCPUs (AMD EPYC).", "relaxation of the likeliest forms by B3LYP-D4 in C-PCM water, in PySCF, 2 runs (3 to 9 atoms): 17 to 71 s each on 4 vCPUs (AMD EPYC).", "vibrations by B3LYP-D4 in C-PCM water, in PySCF, 2 runs (3 to 9 atoms): 5 to 139 s each on 4 vCPUs (AMD EPYC).", "def2-TZVPD single points in PySCF, in four functionals in SMD water, and in ωB97M-V also in C-PCM and a vacuum, 9 runs (3 to 22 atoms): 11 to 1,417 s each on 4 vCPUs (AMD EPYC, Intel Xeon).", "vibrations by B3LYP-D4 in C-PCM water, in PySCF, 5 runs (19 to 25 atoms): 413 to 1,488 s each on 16 vCPUs (AMD EPYC, Intel Xeon).", "a search of outer waters by a learned potential (OrbMol-v2, with a cheap continuum), 9 runs (45 to 61 atoms): 874 to 1,541 s each on 32 vCPUs (AMD EPYC).", "relaxation with outer waters by B3LYP-D4 in C-PCM water, in PySCF, 11 runs (45 to 58 atoms): 764 to 2,531 s each on 16 vCPUs (AMD EPYC, Intel Xeon).", "a search of outer waters by a learned potential (OrbMol-v2, with a cheap continuum), with a closed-shell stand-in for the centre, 6 runs (55 to 61 atoms): 1,305 to 1,801 s each on 32 vCPUs (AMD EPYC, Intel Xeon).", "def2-TZVPD single points in PySCF, in three functionals in SMD water, 5 runs (45 to 55 atoms): 601 to 2,302 s each on 16 vCPUs (AMD EPYC, Intel Xeon).", "def2-TZVPD single points in PySCF, in three functionals in SMD water, 4 runs (58 to 61 atoms): 938 to 1,978 s each on 32 vCPUs (AMD EPYC, Intel Xeon).", "vibrations with outer waters by B3LYP-D4 in C-PCM water, in PySCF, 13 runs (45 to 58 atoms): 1,426 to 5,232 s each on 32 vCPUs (AMD EPYC, Intel Xeon).", "a search by a learned potential (OrbMol-v2, with a cheap continuum), with single points and forces by B3LYP-D4 in C-PCM water in PySCF (28 atoms): 886 s on 16 vCPUs (Intel Xeon).", "relaxation of the likeliest forms by B3LYP-D4 in C-PCM water, in PySCF (25 atoms): 1,925 s on 16 vCPUs (AMD EPYC).", "def2-TZVPD single points in PySCF, in four functionals in SMD water, and in ωB97M-V also in C-PCM and a vacuum, 2 runs (25 atoms): 995 to 1,379 s each on 8 vCPUs (AMD EPYC).", "relaxation with outer waters by B3LYP-D4 in C-PCM water, in PySCF, 4 runs (58 to 61 atoms): 1,240 to 2,063 s each on 32 vCPUs (AMD EPYC, Intel Xeon)."]}